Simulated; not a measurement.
{"formula": "Sc3Al", "space_group": "P6_3/mmc", "property": "relaxed structure and formation energy", "method": {"name": "r²SCAN", "program": "dft", "known_error": "On alloys and other crystals with few anions or none in our tests, it missed measured formation enthalpies by 0.05 eV per atom and volumes by 1.5% on average. Its competing phases and elements may have used any of our builds. Put on one zero, their energies agreed within 0.13 meV per atom in nine of ten, but about one magnetic run in fifty ended in another state."}, "notes": ["A learned potential took the relaxation's first steps, and DFT finished it. No distortion of lower symmetry was looked for, except any that an order of spins or orbitals brings, so the crystal may be unstable against one.", "The hull is built from a list of measured and predicted phases of these elements, in the same method. Most of those were relaxed by a learned potential and then loosely by DFT, which in a few left the potential's cell as it was.", "In our tests the cohesive energies of 22 transition metals missed by 0.4 eV per atom on average, and a compound carries its elements' errors in proportion.", "The states at the Fermi level are averaged over about 0.1 eV.", "The formation energy is relative to hcp Sc (ferromagnetic in r²SCAN, unlike the real metal; the moments lower that metal by about 40 meV per Sc atom) and fcc Al.", "The relaxed crystal is itself among the listed phases, one from the Materials Project.", "r²SCAN can give a metal moments that are too large, or that the real one lacks, and can choose the wrong order."], "caution": "Some of these results are doubtful; see the notes after them.", "values": {"formation_energy_eV_per_atom": -0.295, "energy_above_hull_meV_per_atom": 0, "cohesive_energy_eV_per_atom": 4.21, "band_gap_eV": 0.0, "states_at_fermi_level_per_eV_per_atom": 0.84, "unenhanced_sommerfeld_coefficient_mJ_per_K2_per_mol_of_atoms": 1.98, "density_g_per_cm3": 3.08, "volume_Å3_per_atom": 21.81, "magnetic_order": "ferromagnetic", "kind_of_order_is_decided_in_this_method": true, "net_moment_μB_per_formula_unit": 1.64, "dimensions_of_bonding": 3, "is_polar": false, "nearest_neighbours_Å": {"Sc–Sc": 3.06, "Sc–Al": 3.09}, "neighbours": {"Sc": "8 Sc (2 at 3.06, 4 at 3.15 and 2 at 3.24 Å) and 4 Al (2 at 3.09 and 2 at 3.15 Å) [anticuboctahedron]", "Al": "12 Sc (6 at 3.09 and 6 at 3.15 Å) [anticuboctahedron]"}, "lowest_mixture_of_other_formulas": [{"formula": "Sc2Al", "space_group": "P6_3/mmc", "share_of_atoms": 0.75, "formation_energy_eV_per_atom": -0.376, "structure_is_from": "the Materials Project"}, {"formula": "Sc", "share_of_atoms": 0.25}], "energy_above_that_mixture_meV_per_atom": -13}, "structure": {"cell": {"a": 6.301, "c": 5.075}, "sites": [["Sc", "6h", 0.8287, 0.6574, 0.25], ["Al", "2c", "1/3", "2/3", 0.25]], "relaxed_in": "r²SCAN", "before_relaxation": {"source": "a calculated one from the Materials Project", "space_group": "P6_3/mmc", "cell": {"a": 6.312, "c": 5.08}, "sites": [["Sc", "6h", 0.8288, 0.6576, 0.25], ["Al", "2c", "1/3", "2/3", 0.25]]}}, "notes_on_the_results": {"notes": ["Learned potentials relaxed some other structures of this formula and put them higher, and DFT didn't calculate them, so one may still be lower. The nearest is in space group Pm-3m, and is estimated to lie about 30 meV per atom higher."]}, "run_times": {"relaxation_and_ground_state": ["r²SCAN single point, 9 runs: from 7 s (8 atoms, 392 k-points, light settings) to 44 s (8 atoms, 392 k-points, spin-polarised, light settings) on 4 vCPUs, summing to 2.7 min.", "r²SCAN single point (16 atoms, 192 k-points, spin-polarised, light settings): 19 s on 16 vCPUs (Intel Xeon).", "r²SCAN relaxation, 3 runs (spin-polarised): from 27 s (8 atoms, 288 k-points, 5 steps) to 70 s (16 atoms, 144 k-points, 5 steps) on 4 vCPUs (Intel Xeon), summing to 2.2 min.", "r²SCAN relaxation (16 atoms, 320 k-points, spin-polarised, 2 steps): 10 s on 16 vCPUs (AMD EPYC).", "r²SCAN single point (8 atoms, 392 k-points, spin-polarised, light settings): 26 s on 4 vCPUs (AMD EPYC 9R45).", "r²SCAN single point with band energies (8 atoms, 640 k-points, bands at 136 k-points, spin-polarised): 20 s on 4 vCPUs (AMD EPYC 9R45).", "Together these used 30 vCPU-minutes."]}}